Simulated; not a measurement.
{"formula": "V2Rh5Pt", "space_group": "Amm2", "property": "optical response and colour of a metal", "method": {"name": "r²SCAN", "program": "dft", "known_error": "In our tests on 21 metals, its reflectance near 633 nm missed the measured one by 4 percentage points in the median, but by 19 to 28 in copper, TiN and AuAl₂, and in an earlier test by 38 in VN."}, "notes": ["The spectrum is that of independent particles, without local fields or spin–orbit coupling. The free electrons' damping isn't calculated, but taken as 0.1 eV. The transitions between bands are smeared by 0.1 eV, and their lifetimes, which would smooth peaks and dips, are left out.", "A reflectance is a flat surface's at normal incidence, and the colour is that of its mirror reflection in daylight. They and ε are means over polarisations. The film is free-standing and has that mean ε, and the sunlight is AM1.5G. The sphere is far smaller than the wavelength, and a value for a range is a mean over photon energy.", "The lowest plasmon is taken as the first energy at which ε₁ rises through zero with an ε₂ under 2, or under 5 if that zero is sharp. The strongest peak of energy loss can lie far higher. Over 8 eV ε₁ often grazes zero, so the plasmon can be many eV wide, and another zero could have counted. Its energy hasn't been tested against measurement."], "structure": {"cell": {"a": 4.297, "b": 5.418, "c": 9.344}, "sites": [["V", "2a", 0, 0, 0], ["V", "2b", 0.5, 0, 0.328], ["Rh", "2a", 0, 0, 0.495], ["Rh", "4d", 0, 0.2463, 0.245], ["Rh", "4e", 0.5, 0.2496, 0.0784], ["Pt", "2b", 0.5, 0, 0.8304]], "relaxed_in": "r²SCAN", "starting_structure": "a calculated one from the Open Quantum Materials Database"}, "values": {"unscreened_plasma_energy_of_free_electrons_eV": 4.42, "polarisation_of_plasmon_and_onset": "none, as they are those of the mean ε", "lowest_plasmon_eV": 10.04, "interband_onset_eV": null, "reflectance_percent": {"450 nm": 73, "550 nm": 73, "633 nm": 72, "650 nm": 71}, "permittivity_at_633_nm": {"ε1": 0.53, "ε2": 73}, "interband_ε2": {"0.5 eV": 64, "0.75 eV": 50, "1 eV": 41, "1.25 eV": 48, "1.5 eV": 61, "2 eV": 71, "3 eV": 26, "5 eV": 7.6}, "colour_CIELAB": {"L*": 88, "a*": 0, "b*": 0, "C*": 0}, "sunlight_absorbed_by_an_opaque_piece_percent": 31, "daylight_through_a_10_nm_film_percent": 5, "width_of_hyperbolic_range_eV": 0.0, "absorption_of_a_small_sphere_in_water_um2_per_um3": {"400 to 700 nm": 5.5, "700 to 1350 nm": 2.0}, "mean_interband_ε2_from_800_to_2500_nm": 51}, "ground_state": {"method": "r²SCAN", "program": "dft", "energy_above_hull_meV_per_atom": 0, "magnetic_order": "none"}, "notes_on_the_results": {"notes": ["The free electrons' plasma energy is 4.42 eV (4.5 along a, 4.4 along b and 4.4 along c). The mean ε₁ first rises through zero at 0.75 eV, but with an ε₂ of 54 that is too damped to count as a plasmon. The lowest zero that is sharp, or has little loss, is the plasmon at 10.04 eV.", "Up to 8 eV, the mean ε₂ of the transitions between bands has a local peak of 73 at 1.9 eV. It is already over 1 at 0.3 eV, the lowest energy that is looked at, so no onset is given. A clear window, in which it stays under 1 just above the plasmon, is looked for only where the plasmon lies under 5 eV.", "At 633 nm, by axis, ε is −5.8 + 78i along a, 2.6 + 71i along b and 4.8 + 71i along c. Depending on the polarisation, it reflects 74% along a, 71% along b and 71% along c, a contrast of 3 points.", "The absorption of a small sphere of it in water has no strong, clear peak between 0.5 and 5 eV, but rises to 52 μm² per μm³ by 5 eV. The sphere's plasmon needs ε₁ near −3.5 and a small ε₂.", "From 0.58 eV to 0.81 eV, ε₁ is negative for one polarisation and positive for another, and that is the widest of several such stretches. But to count as hyperbolic it has to be larger in size than ε₂ in both, and no such range is 0.05 eV wide. Within that stretch it comes nearest at 0.78 eV, where ε is −4.8 + 42i along a, 6.0 + 57i along b and 7.2 + 58i along c."]}, "run_times": {"this_property": ["r²SCAN single point with independent-particle optics (8 atoms, 576 k-points, 144-point k-mesh for the optics, 141 bands, k·p interpolation between the k-points): 98 s on 4 vCPUs (AMD EPYC)."]}}